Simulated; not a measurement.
{"formula": "Nb3V8Mo", "space_group": "P3m1", "property": "electric field gradients and quadrupole couplings", "method": {"name": "r²SCAN", "program": "dft", "known_error": "In our tests on 74 crystals, 83 quadrupole couplings of various elements lay typically 10% from the measured ones, and within 25% four times in five, though small ones can be far off."}, "notes": ["The gradients are for atoms at rest. Vzz is the tensor's principal value of largest size. A coupling is the size of eQVzz/h, for the isotope's tabulated quadrupole moment Q (Stone, IAEA, INDC(NDS)-0833, 2021). A site's number counts its element's sites in the structure's order."], "caution": "Some of these results are doubtful; see the notes after them.", "values": {"sites": {"Nb1": {"Vzz_1e21_V_per_m2": 2.19, "asymmetry": 0.0, "Vzz_axis": "along c (towards a neighbouring Nb)", "isotope": "93Nb", "quadrupole_coupling_size_MHz": 17.0, "highest_NQR_line_MHz": 2.83}, "Nb2": {"Vzz_1e21_V_per_m2": 2.96, "asymmetry": 0.0, "Vzz_axis": "along c (towards a neighbouring Nb)", "isotope": "93Nb", "quadrupole_coupling_size_MHz": 22.9, "highest_NQR_line_MHz": 3.82}, "Nb3": {"Vzz_1e21_V_per_m2": 2.33, "asymmetry": 0.0, "Vzz_axis": "along c (towards a neighbouring Mo)", "isotope": "93Nb", "quadrupole_coupling_size_MHz": 18.0, "highest_NQR_line_MHz": 3.0}, "V1": {"Vzz_1e21_V_per_m2": 3.46, "asymmetry": 0.0, "isotope": "51V", "quadrupole_coupling_size_MHz": 4.36, "highest_NQR_line_MHz": 0.933}, "V2": {"Vzz_1e21_V_per_m2": 3.97, "asymmetry": 0.0, "isotope": "51V", "quadrupole_coupling_size_MHz": 4.99, "highest_NQR_line_MHz": 1.07}, "V3": {"Vzz_1e21_V_per_m2": -1.98, "asymmetry": 0.78, "isotope": "51V", "quadrupole_coupling_size_MHz": 2.49, "highest_NQR_line_MHz": 0.5}, "V4": {"Vzz_1e21_V_per_m2": -2.01, "asymmetry": 0.31, "isotope": "51V", "quadrupole_coupling_size_MHz": 2.52, "highest_NQR_line_MHz": 0.536}, "Mo": {"Vzz_1e21_V_per_m2": 1.23, "asymmetry": 0.0, "isotope": "95Mo", "quadrupole_coupling_size_MHz": 0.653, "highest_NQR_line_MHz": 0.196}}}, "structure": {"cell": {"a": 5.055, "c": 8.048}, "sites": [["Nb", "1a", 0, 0, 0], ["Nb", "1a", 0, 0, 0.3789], ["Nb", "1b", "1/3", "2/3", 0.5036], ["V", "1c", "2/3", "1/3", 0.4404], ["V", "1c", "2/3", "1/3", 0.9393], ["V", "3d", 0.4974, 0.5026, 0.1869], ["V", "3d", 0.8356, 0.1644, 0.6926], ["Mo", "1b", "1/3", "2/3", 0.8797]], "relaxed_in": "r²SCAN", "starting_structure": "a calculated one from the Alexandria database"}, "ground_state": {"method": "r²SCAN", "program": "dft", "energy_above_hull_meV_per_atom": 19, "magnetic_order": "none"}, "notes_on_the_results": {"notes": ["By Löwdin's projections, Nb1's d orbitals hold 4.34 electrons, and dxy + dx²−y² − (dxz + dyz)/2 − dz² is −0.02, with z along the axis of Vzz; Nb2's d orbitals hold 4.35 electrons, and dxy + dx²−y² − (dxz + dyz)/2 − dz² is +0.04, with z along the axis of Vzz; Nb3's d orbitals hold 4.34 electrons, and dxy + dx²−y² − (dxz + dyz)/2 − dz² is +0.06, with z along the axis of Vzz. These counts move charge from anions to cations, so they compare only between sites with like neighbours, and to about 0.03 electron. A positive imbalance makes Vzz more positive, but uneven p orbitals, which aren't counted, often outweigh it.", "At V1, V2, V3, V4 and Mo, a coarser mesh of k-points may change the gradient by up to a quarter, or by 0.04 × 10²¹ V/m² where it is small."]}, "run_times": {"this_property": ["r²SCAN single point with electric field gradients (12 atoms, 1,352 k-points): 29 s on 16 vCPUs (AMD EPYC).", "r²SCAN single point with electric field gradients (12 atoms, 600 k-points): 51 s on 4 vCPUs (AMD EPYC).", "r²SCAN single point (12 atoms, 600 k-points): 58 s on 4 vCPUs (AMD EPYC).", "Together these used 15 vCPU-minutes."]}}